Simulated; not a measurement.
{"formula": "La7Zn3N2", "space_group": "Cmmm", "property": "relaxed structure and formation energy", "method": {"name": "r²SCAN", "program": "dft", "known_error": "On alloys and other crystals with few anions or none in our tests, it missed measured formation enthalpies by 0.05 eV per atom and volumes by 1.5% on average. Its competing phases and elements may have used any of our builds. Put on one zero, their energies agreed within 0.13 meV per atom in nine of ten, but about one magnetic run in fifty ended in another state."}, "notes": ["A learned potential took the relaxation's first steps, and DFT finished it. No distortion of lower symmetry was looked for, except any that an order of spins or orbitals brings, so the crystal may be unstable against one.", "The hull is built from a list of measured and predicted phases of these elements, in the same method. Most of those were relaxed by a learned potential and then loosely by DFT, which in a few left the potential's cell as it was.", "The states at the Fermi level are averaged over about 0.1 eV.", "A label such as La1 counts that element's sites, in the structure's order.", "The formation energy is relative to double hcp La, hcp Zn and N₂ molecules.", "Our list of phases has no other structure of this formula, so none was compared."], "values": {"formation_energy_eV_per_atom": -0.645, "energy_above_hull_meV_per_atom": 75, "cohesive_energy_eV_per_atom": 4.1, "band_gap_eV": 0.0, "states_at_fermi_level_per_eV_per_atom": 0.65, "unenhanced_sommerfeld_coefficient_mJ_per_K2_per_mol_of_atoms": 1.53, "density_g_per_cm3": 6.38, "volume_Å3_per_atom": 25.97, "magnetic_order": "none", "dimensions_of_bonding": 3, "is_polar": false, "nearest_neighbours_Å": {"La–N": 2.46, "La–Zn": 3.37}, "neighbours": {"La1, La3 and La4": "2 N at 2.52 to 2.58 Å (174 to 180° apart), 8 La at 3.52 to 3.64 Å and 4 Zn at 3.45 to 3.61 Å", "La2": "1 N at 2.46 Å, 6 La (2 at 3.29, 2 at 3.53 and 2 at 3.64 Å) and 6 Zn (2 at 3.37 and 4 at 3.58 Å)", "Zn1": "12 La (4 at 3.50, 4 at 3.58 and 4 at 3.61 Å) [cuboctahedron]", "Zn2": "10 La at 3.37 to 3.58 Å and 2 Zn at 3.49 Å [cuboctahedron]", "N": "6 La at 2.46 to 2.58 Å [NLa₆ octahedron, angles 87 to 93°]"}, "lowest_mixture_of_other_formulas": [{"formula": "La3ZnN", "space_group": "Pnma", "share_of_atoms": 0.833, "formation_energy_eV_per_atom": -0.799, "structure_is_from": "OQMD"}, {"formula": "LaZn", "space_group": "Pm-3m", "share_of_atoms": 0.167, "formation_energy_eV_per_atom": -0.329, "structure_is_from": "the Materials Project"}], "energy_above_that_mixture_meV_per_atom": 75}, "structure": {"cell": {"a": 5.087, "b": 24.334, "c": 5.035}, "sites": [["La", "2a", 0, 0, 0], ["La", "4i", 0, 0.2071, 0], ["La", "4i", 0, 0.3998, 0], ["La", "4j", 0, 0.1053, 0.5], ["Zn", "2c", 0.5, 0, 0.5], ["Zn", "4j", 0, 0.2992, 0.5], ["N", "4i", 0, 0.106, 0]], "relaxed_in": "r²SCAN", "before_relaxation": {"source": "a calculated one from the Alexandria database", "space_group": "Cmmm", "cell": {"a": 5.102, "b": 24.427, "c": 5.034}, "sites": [["La", "2a", 0, 0, 0], ["La", "4i", 0, 0.2058, 0], ["La", "4i", 0, 0.3994, 0], ["La", "4j", 0, 0.1038, 0.5], ["Zn", "2c", 0.5, 0, 0.5], ["Zn", "4j", 0, 0.3001, 0.5], ["N", "4i", 0, 0.1056, 0]]}}, "notes_on_the_results": {"notes": ["No lower state came from starting with parallel or opposed spins."]}, "run_times": {"relaxation_and_ground_state": ["The learned potential PET-MAD, first guess at the structure, which DFT may not use (12 atoms): 10 s on 4 vCPUs (AMD EPYC).", "r²SCAN single point, 10 runs (12 atoms): from 15 s (100 k-points, light settings) to 43 s (100 k-points, spin-polarised, light settings) on 4 vCPUs (AMD EPYC), summing to 5.0 min.", "r²SCAN single point, 4 runs: from 12 s (12 atoms, 280 k-points) to 37 s (24 atoms, 50 k-points, spin-polarised, light settings) on 16 vCPUs (AMD EPYC), summing to 92 s.", "r²SCAN relaxation (12 atoms, 128 k-points, 7 steps): 17 s on 16 vCPUs (AMD EPYC).", "r²SCAN single point with band energies (12 atoms, 144 k-points, bands at 150 k-points): 21 s on 16 vCPUs (AMD EPYC).", "Together these used 55 vCPU-minutes."]}}